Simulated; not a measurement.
{"material": "amorphous Si₀.₉Zr₀.₁O₁.₂₂N₀.₅₂ on GaN", "family": "amorphous insulators on GaN and silicon carbide", "design": {"channel": "GaN", "host": "Si", "guest": "Zr", "share": 0.1, "nitrogen": 0.3}, "what": "one periodic stack of amorphous Si₀.₉Zr₀.₁O₁.₂₂N₀.₅₂ and GaN(0001), with two interfaces", "formula": "Ga120Zr5H18N146O62Si41", "method": "Quenched from the melt with the learned potential PET-MAD, and partly relaxed in r²SCAN with the channel's inner planes held. The barriers use this stack's line-up, HSE06 edges for the channel, and dielectric-dependent PBE0 edges for the vibrating glass. The channel is two mirrored halves, whose backs are capped with hydrogen and face each other across a gap.", "check_against_measurements": {"summary": "Barriers for holes were compared with 18 photoemission values from three groups, mostly of simple oxides on GaN. A change of insulator within one group's values was 0.63 eV off, against 1.03 eV for predicting no change, but among the metal oxides alone it was hardly better than predicting no change. Barriers for electrons failed the same check (1.6 eV off, no better than no change), and oxynitrides, the interface's own dipole and the other properties are unchecked.", "properties": {"barrier for holes": {"bar": "missed, with an error in a change of 0.63 eV, where 0.5 was allowed and predicting no change gives 1.03", "least_change_taken_as_resolved": "0.65 eV"}}, "failed": {"barrier for electrons": "an error in a change of 1.63 eV, against a bar of 0.50 and 1.60 for predicting no change"}}, "known_limit": "Against 12 measured cases on GaN and SiC, ten of this method's conduction edges were within about 0.8 eV, as often high as low. MgO's was about 3 eV too low, and that of an oxide of Al and Ti 1.5 eV too high. So a change in the barrier for electrons between insulators was no better than predicting none.", "caveats": ["By our own rule, a cell is partly crystallised if its cations' strongest Bragg peak is over half a perfect crystal's. Glassy ones have 0.15 to 0.4 of it, and some lie between.", "The hybrid's gaps of these glasses can miss those of real films by about 2 eV either way. Silica's is 9.9 eV against a measured 8.9 (Afanas'ev and Stesmans, 2000), and MgO's barriers on GaN are 2.3 eV for holes and 0.1 for electrons, against a measured 1.2 and 2.8 (Supardan and colleagues, 2019)."], "against_photoemission": "This very pair wasn't compared. In the check's SiO₂ on GaN, the barrier for holes is within 0.1 eV of the median of 2 series of measurements (whose values span 1.2 eV). Nitrogen moves the valence edge, and this design may miss by another amount.", "quench_ps": 13.8, "partly_crystallised": false, "strongest_bragg_peak_of_the_cations": 0.227, "barriers_ev": {"electrons": null, "holes": null}, "r2scan_gap_at_one_k_point_ev": 0.049, "largest_force_left_ev_angstrom": 0.18, "structure_from_learned_potential": {"lattice_angstrom": [[9.567, 5.524, 0.0], [-9.567, 5.524, 0.0], [0.0, 0.0, 47.879]], "sites_fractional": [["Ga", 0.0035, 0.506, 0.5867], ["Ga", 0.1762, 0.844, 0.5869], ["Ga", 0.9991, 0.0018, 0.5837], ["Ga", 0.1694, 0.3464, 0.5876], ["Ga", 0.3355, 0.6722, 0.5857], ["Ga", 0.3365, 0.1809, 0.5824], ["Ga", 0.4987, 0.4933, 0.5808], ["Ga", 0.6668, 0.8311, 0.5853], ["Ga", 0.5012, 0.0037, 0.5848], ["Ga", 0.6695, 0.3336, 0.5851], ["Ga", 0.8395, 0.6686, 0.5838], ["Ga", 0.8349, 0.1733, 0.5861], ["N", 0.1723, 0.6733, 0.5727], ["N", 0.3364, 0.0113, 0.5726], ["N", 0.1612, 0.1726, 0.5735], ["N", 0.3378, 0.5071, 0.5728], ["N", 0.5023, 0.8348, 0.5729], ["N", 0.5092, 0.3358, 0.5694], ["N", 0.6673, 0.6639, 0.572], ["N", 0.8329, 0.0028, 0.5735], ["N", 0.6673, 0.1672, 0.5723], ["N", 0.8346, 0.4994, 0.5722], ["N", 0.009, 0.8421, 0.5716], ["N", 0.0018, 0.3389, 0.5729], ["Ga", 0.1669, 0.6672, 0.5319], ["Ga", 0.3331, 0.0005, 0.5315], ["Ga", 0.1652, 0.1676, 0.5315], ["Ga", 0.3329, 0.5009, 0.5312], ["Ga", 0.5001, 0.8331, 0.5316], ["Ga", 0.502, 0.3333, 0.5296], ["Ga", 0.6675, 0.6668, 0.531], ["Ga", 0.8331, 0.0009, 0.5317], ["Ga", 0.6668, 0.1668, 0.5315], ["Ga", 0.8336, 0.4993, 0.5316], ["Ga", 0.002, 0.8347, 0.5311], ["Ga", 0.0001, 0.3344, 0.5321], ["N", 0.0, 0.5, 0.5184], ["N", 0.1667, 0.8333, 0.5184], ["N", 0.0, 0.0, 0.5184], ["N", 0.1667, 0.3333, 0.5184], ["N", 0.3333, 0.6667, 0.5184], ["N", 0.3333, 0.1667, 0.5184], ["N", 0.5, 0.5, 0.5184], ["N", 0.6667, 0.8333, 0.5184], ["N", 0.5, 0.0, 0.5184], ["N", 0.6667, 0.3333, 0.5184], ["N", 0.8333, 0.6667, 0.5184], ["N", 0.8333, 0.1667, 0.5184], ["Ga", 0.0, 0.5, 0.4775], ["Ga", 0.1667, 0.8333, 0.4775], ["Ga", 0.0, 0.0, 0.4775], ["Ga", 0.1667, 0.3333, 0.4775], ["Ga", 0.3333, 0.6667, 0.4775], ["Ga", 0.3333, 0.1667, 0.4775], ["Ga", 0.5, 0.5, 0.4775], ["Ga", 0.6667, 0.8333, 0.4775], ["Ga", 0.5, 0.0, 0.4775], ["Ga", 0.6667, 0.3333, 0.4775], ["Ga", 0.8333, 0.6667, 0.4775], ["Ga", 0.8333, 0.1667, 0.4775], ["N", 0.1667, 0.6667, 0.4642], ["N", 0.3333, 1.0, 0.4642], ["N", 0.1667, 0.1667, 0.4642], ["N", 0.3333, 0.5, 0.4642], ["N", 0.5, 0.8333, 0.4642], ["N", 0.5, 0.3333, 0.4642], ["N", 0.6667, 0.6667, 0.4642], ["N", 0.8333, 1.0, 0.4642], ["N", 0.6667, 0.1667, 0.4642], ["N", 0.8333, 0.5, 0.4642], ["N", 0.0, 0.8333, 0.4642], ["N", 1.0, 0.3333, 0.4642], ["Ga", 0.1667, 0.6667, 0.4233], ["Ga", 0.3333, 1.0, 0.4233], ["Ga", 0.1667, 0.1667, 0.4233], ["Ga", 0.3333, 0.5, 0.4233], ["Ga", 0.5, 0.8333, 0.4233], ["Ga", 0.5, 0.3333, 0.4233], ["Ga", 0.6667, 0.6667, 0.4233], ["Ga", 0.8333, 1.0, 0.4233], ["Ga", 0.6667, 0.1667, 0.4233], ["Ga", 0.8333, 0.5, 0.4233], ["Ga", 0.0, 0.8333, 0.4233], ["Ga", 1.0, 0.3333, 0.4233], ["N", 0.0, 0.5, 0.4099], ["N", 0.1667, 0.8333, 0.4099], ["N", 0.0, 0.0, 0.4099], ["N", 0.1667, 0.3333, 0.4099], ["N", 0.3333, 0.6667, 0.4099], ["N", 0.3333, 0.1667, 0.4099], ["N", 0.5, 0.5, 0.4099], ["N", 0.6667, 0.8333, 0.4099], ["N", 0.5, 0.0, 0.4099], ["N", 0.6667, 0.3333, 0.4099], ["N", 0.8333, 0.6667, 0.4099], ["N", 0.8333, 0.1667, 0.4099], ["Ga", 0.0, 0.5, 0.369], ["Ga", 0.1667, 0.8333, 0.369], ["Ga", 0.0, 0.0, 0.369], ["Ga", 0.1667, 0.3333, 0.369], ["Ga", 0.3333, 0.6667, 0.369], ["Ga", 0.3333, 0.1667, 0.369], ["Ga", 0.5, 0.5, 0.369], ["Ga", 0.6667, 0.8333, 0.369], ["Ga", 0.5, 0.0, 0.369], ["Ga", 0.6667, 0.3333, 0.369], ["Ga", 0.8333, 0.6667, 0.369], ["Ga", 0.8333, 0.1667, 0.369], ["N", 0.1667, 0.6667, 0.3557], ["N", 0.3333, 1.0, 0.3557], ["N", 0.1667, 0.1667, 0.3557], ["N", 0.3333, 0.5, 0.3557], ["N", 0.5, 0.8333, 0.3557], ["N", 0.5, 0.3333, 0.3557], ["N", 0.6667, 0.6667, 0.3557], ["N", 0.8333, 1.0, 0.3557], ["N", 0.6667, 0.1667, 0.3557], ["N", 0.8333, 0.5, 0.3557], ["N", 0.0, 0.8333, 0.3557], ["N", 1.0, 0.3333, 0.3557], ["H", 0.3333, 1.0, 0.3344], ["H", 0.1667, 0.1667, 0.3344], ["H", 0.3333, 0.5, 0.3344], ["H", 0.5, 0.8333, 0.3344], ["H", 0.6667, 0.6667, 0.3344], ["H", 0.6667, 0.1667, 0.3344], ["H", 0.8333, 0.5, 0.3344], ["H", 0.0, 0.8333, 0.3344], ["H", 1.0, 0.3333, 0.3344], ["Ga", 0.0076, 0.5057, 0.9991], ["Ga", 0.1672, 0.8355, 0.0022], ["Ga", 0.0021, 0.0049, 0.9995], ["Ga", 0.1677, 0.3321, 0.9984], ["Ga", 0.3441, 0.6684, 0.9997], ["Ga", 0.3293, 0.1641, 0.0007], ["Ga", 0.4952, 0.4945, 0.0003], ["Ga", 0.6721, 0.8344, 0.9975], ["Ga", 0.4964, 0.9981, 0.9984], ["Ga", 0.6619, 0.334, 0.999], ["Ga", 0.8348, 0.6688, 0.0063], ["Ga", 0.8307, 0.1655, 0.003], ["N", 0.1757, 0.669, 0.0134], ["N", 0.335, 0.0008, 0.0138], ["N", 0.1651, 0.1677, 0.0147], ["N", 0.3324, 0.4991, 0.0128], ["N", 0.5074, 0.8362, 0.0127], ["N", 0.4977, 0.3318, 0.0137], ["N", 0.6639, 0.6644, 0.0127], ["N", 0.8321, 0.0003, 0.0133], ["N", 0.6646, 0.168, 0.0117], ["N", 0.8347, 0.4996, 0.0121], ["N", 0.9981, 0.8375, 0.0145], ["N", 0.9992, 0.3337, 0.0115], ["Ga", 0.1687, 0.667, 0.0542], ["Ga", 0.3343, 0.0007, 0.0544], ["Ga", 0.1666, 0.167, 0.0545], ["Ga", 0.3327, 0.4998, 0.0541], ["Ga", 0.5011, 0.8339, 0.0537], ["Ga", 0.4992, 0.3328, 0.0544], ["Ga", 0.6646, 0.6667, 0.0546], ["Ga", 0.8332, 0.9991, 0.0544], ["Ga", 0.6653, 0.1663, 0.054], ["Ga", 0.8335, 0.4984, 0.0545], ["Ga", 0.0012, 0.8357, 0.0554], ["Ga", 0.0012, 0.3338, 0.0539], ["N", 0.0, 0.5, 0.0676], ["N", 0.1667, 0.8333, 0.0676], ["N", 0.0, 0.0, 0.0676], ["N", 0.1667, 0.3333, 0.0676], ["N", 0.3333, 0.6667, 0.0676], ["N", 0.3333, 0.1667, 0.0676], ["N", 0.5, 0.5, 0.0676], ["N", 0.6667, 0.8333, 0.0676], ["N", 0.5, 0.0, 0.0676], ["N", 0.6667, 0.3333, 0.0676], ["N", 0.8333, 0.6667, 0.0676], ["N", 0.8333, 0.1667, 0.0676], ["Ga", 0.0, 0.5, 0.1085], ["Ga", 0.1667, 0.8333, 0.1085], ["Ga", 0.0, 0.0, 0.1085], ["Ga", 0.1667, 0.3333, 0.1085], ["Ga", 0.3333, 0.6667, 0.1085], ["Ga", 0.3333, 0.1667, 0.1085], ["Ga", 0.5, 0.5, 0.1085], ["Ga", 0.6667, 0.8333, 0.1085], ["Ga", 0.5, 0.0, 0.1085], ["Ga", 0.6667, 0.3333, 0.1085], ["Ga", 0.8333, 0.6667, 0.1085], ["Ga", 0.8333, 0.1667, 0.1085], ["N", 0.1667, 0.6667, 0.1219], ["N", 0.3333, 1.0, 0.1219], ["N", 0.1667, 0.1667, 0.1219], ["N", 0.3333, 0.5, 0.1219], ["N", 0.5, 0.8333, 0.1219], ["N", 0.5, 0.3333, 0.1219], ["N", 0.6667, 0.6667, 0.1219], ["N", 0.8333, 1.0, 0.1219], ["N", 0.6667, 0.1667, 0.1219], ["N", 0.8333, 0.5, 0.1219], ["N", 0.0, 0.8333, 0.1219], ["N", 1.0, 0.3333, 0.1219], ["Ga", 0.1667, 0.6667, 0.1627], ["Ga", 0.3333, 1.0, 0.1627], ["Ga", 0.1667, 0.1667, 0.1627], ["Ga", 0.3333, 0.5, 0.1627], ["Ga", 0.5, 0.8333, 0.1627], ["Ga", 0.5, 0.3333, 0.1627], ["Ga", 0.6667, 0.6667, 0.1627], ["Ga", 0.8333, 1.0, 0.1627], ["Ga", 0.6667, 0.1667, 0.1627], ["Ga", 0.8333, 0.5, 0.1627], ["Ga", 0.0, 0.8333, 0.1627], ["Ga", 1.0, 0.3333, 0.1627], ["N", 0.0, 0.5, 0.1761], ["N", 0.1667, 0.8333, 0.1761], ["N", 0.0, 0.0, 0.1761], ["N", 0.1667, 0.3333, 0.1761], ["N", 0.3333, 0.6667, 0.1761], ["N", 0.3333, 0.1667, 0.1761], ["N", 0.5, 0.5, 0.1761], ["N", 0.6667, 0.8333, 0.1761], ["N", 0.5, 0.0, 0.1761], ["N", 0.6667, 0.3333, 0.1761], ["N", 0.8333, 0.6667, 0.1761], ["N", 0.8333, 0.1667, 0.1761], ["Ga", 0.0, 0.5, 0.217], ["Ga", 0.1667, 0.8333, 0.217], ["Ga", 0.0, 0.0, 0.217], ["Ga", 0.1667, 0.3333, 0.217], ["Ga", 0.3333, 0.6667, 0.217], ["Ga", 0.3333, 0.1667, 0.217], ["Ga", 0.5, 0.5, 0.217], ["Ga", 0.6667, 0.8333, 0.217], ["Ga", 0.5, 0.0, 0.217], ["Ga", 0.6667, 0.3333, 0.217], ["Ga", 0.8333, 0.6667, 0.217], ["Ga", 0.8333, 0.1667, 0.217], ["N", 0.1667, 0.6667, 0.2303], ["N", 0.3333, 1.0, 0.2303], ["N", 0.1667, 0.1667, 0.2303], ["N", 0.3333, 0.5, 0.2303], ["N", 0.5, 0.8333, 0.2303], ["N", 0.5, 0.3333, 0.2303], ["N", 0.6667, 0.6667, 0.2303], ["N", 0.8333, 1.0, 0.2303], ["N", 0.6667, 0.1667, 0.2303], ["N", 0.8333, 0.5, 0.2303], ["N", 0.0, 0.8333, 0.2303], ["N", 1.0, 0.3333, 0.2303], ["H", 0.3333, 1.0, 0.2517], ["H", 0.1667, 0.1667, 0.2517], ["H", 0.3333, 0.5, 0.2517], ["H", 0.5, 0.8333, 0.2517], ["H", 0.6667, 0.6667, 0.2517], ["H", 0.6667, 0.1667, 0.2517], ["H", 0.8333, 0.5, 0.2517], ["H", 0.0, 0.8333, 0.2517], ["H", 1.0, 0.3333, 0.2517], ["O", 0.1904, 0.1701, 0.9162], ["Si", 0.577, 0.2526, 0.6534], ["O", 0.5503, 0.4532, 0.8428], ["O", 0.6236, 0.5393, 0.6927], ["O", 0.9144, 0.1437, 0.6682], ["N", 0.6943, 0.5641, 0.9277], ["Si", 0.2895, 0.5478, 0.7771], ["Si", 0.6153, 0.0382, 0.9356], ["Si", 0.5911, 0.7731, 0.795], ["N", 0.0044, 0.0446, 0.9606], ["Si", 0.8431, 0.4526, 0.7382], ["Si", 0.0973, 0.6849, 0.9468], ["Si", 0.0352, 0.002, 0.8362], ["O", 0.6319, 0.3147, 0.6236], ["O", 0.2461, 0.7358, 0.9304], ["Si", 0.0193, 0.699, 0.635], ["Si", 0.8494, 0.9945, 0.9457], ["Si", 0.3315, 0.2527, 0.8986], ["O", 0.7965, 0.4069, 0.9064], ["Si", 0.5285, 0.0174, 0.6912], ["Si", 0.0663, 0.6147, 0.7865], ["Si", 0.4641, 0.443, 0.6834], ["Si", 0.9452, 0.7963, 0.6858], ["O", 0.1628, 0.5506, 0.6722], ["N", 0.0014, 0.6863, 0.671], ["O", 0.0345, 0.5348, 0.9617], ["Si", 0.5469, 0.9641, 0.885], ["O", 0.3365, 0.6946, 0.6312], ["N", 0.4193, 0.9466, 0.8599], ["O", 0.399, 0.8957, 0.6726], ["O", 0.633, 0.6798, 0.8181], ["O", 0.5475, 0.8677, 0.814], ["N", 0.2152, 0.4489, 0.8064], ["N", 0.0751, 0.1594, 0.8497], ["O", 0.2477, 0.0332, 0.7805], ["O", 0.0689, 0.7628, 0.7878], ["O", 0.3184, 0.2522, 0.7512], ["Si", 0.734, 0.2704, 0.8874], ["O", 0.1725, 0.1944, 0.6516], ["Si", 0.5731, 0.4135, 0.9431], ["O", 0.4135, 0.6902, 0.9602], ["O", 0.5027, 0.1236, 0.7113], ["O", 0.3194, 0.6836, 0.8402], ["O", 0.1393, 0.4289, 0.8577], ["Si", 0.1694, 0.1731, 0.9508], ["Si", 0.8205, 0.8107, 0.6352], ["O", 0.8853, 0.9017, 0.8539], ["Zr", 0.4303, 0.2118, 0.78], ["Si", 0.6148, 0.1316, 0.736], ["O", 0.3584, 0.4092, 0.709], ["O", 0.0612, 0.5659, 0.8191], ["O", 0.5549, 0.1441, 0.7653], ["Si", 0.0082, 0.5341, 0.6806], ["O", 0.6414, 0.7244, 0.7261], ["O", 0.6525, 0.297, 0.8616], ["Zr", 0.5841, 0.6808, 0.9336], ["O", 0.8569, 0.2467, 0.8751], ["O", 0.6846, 0.8052, 0.6226], ["O", 0.4688, 0.9738, 0.6221], ["O", 0.6069, 0.6909, 0.8906], ["N", 0.5261, 0.8683, 0.916], ["Si", 0.5172, 0.2905, 0.8482], ["Si", 0.9021, 0.9922, 0.7769], ["O", 0.8693, 0.0045, 0.9117], ["O", 0.1234, 0.8145, 0.9658], ["O", 0.9274, 0.1517, 0.776], ["N", 0.7851, 0.2727, 0.7333], ["N", 0.1673, 0.9598, 0.8342], ["Si", 0.0277, 0.7716, 0.8927], ["O", 0.7723, 0.0964, 0.9506], ["N", 0.5917, 0.968, 0.7216], ["O", 0.0051, 0.5554, 0.6232], ["Si", 0.7127, 0.6272, 0.72], ["Zr", 0.717, 0.6968, 0.8604], ["O", 0.2933, 0.1523, 0.9634], ["O", 0.2168, 0.6426, 0.7731], ["O", 0.7279, 0.5058, 0.7375], ["Si", 0.0166, 0.079, 0.6609], ["O", 0.8294, 0.2046, 0.6231], ["Si", 0.1961, 0.908, 0.8019], ["N", 0.4821, 0.9737, 0.9591], ["Si", 0.3311, 0.3112, 0.6441], ["Si", 0.995, 0.0376, 0.7207], ["O", 0.0884, 0.214, 0.7227], ["Si", 0.2083, 0.3289, 0.8519], ["Si", 0.4019, 0.813, 0.9425], ["O", 0.3153, 0.3597, 0.8779], ["O", 0.2131, 0.432, 0.7501], ["Si", 0.8267, 0.2203, 0.656], ["N", 0.1868, 0.8354, 0.6274], ["O", 0.833, 0.9992, 0.7192], ["O", 0.4697, 0.3202, 0.917], ["O", 0.8792, 0.7361, 0.716], ["N", 0.4569, 0.2974, 0.6649], ["N", 0.8669, 0.6621, 0.8774], ["N", 0.4603, 0.6197, 0.7822], ["Si", 0.2532, 0.3232, 0.7338], ["O", 0.998, 0.9797, 0.7516], ["O", 0.6686, 0.9606, 0.8661], ["Si", 0.2814, 0.9886, 0.863], ["O", 0.3222, 0.8761, 0.8075], ["O", 0.1844, 0.3212, 0.9604], ["O", 0.9647, 0.9661, 0.8047], ["O", 0.361, 0.3114, 0.6115], ["N", 0.0344, 0.984, 0.6893], ["O", 0.9694, 0.5203, 0.7137], ["Si", 0.686, 0.888, 0.7343], ["Si", 0.3428, 0.8524, 0.6396], ["N", 0.6448, 0.1542, 0.6669], ["N", 0.9884, 0.6712, 0.9208], ["Zr", 0.9697, 0.3106, 0.7533], ["O", 0.8966, 0.3808, 0.6674], ["N", 0.721, 0.8361, 0.958], ["N", 0.3113, 0.4106, 0.8214], ["N", 0.9425, 0.4788, 0.7674], ["O", 0.9561, 0.9803, 0.6319], ["N", 0.8818, 0.7124, 0.6214], ["N", 0.618, 0.12, 0.9045], ["O", 0.3745, 0.1721, 0.8715], ["O", 0.4568, 0.1951, 0.8215], ["O", 0.4974, 0.4896, 0.9604], ["Zr", 0.8761, 0.0782, 0.8746], ["Si", 0.4911, 0.5048, 0.8104], ["O", 0.6277, 0.3286, 0.9611], ["Si", 0.1798, 0.5376, 0.8323], ["N", 0.1723, 0.9133, 0.889], ["Si", 0.8226, 0.564, 0.9097], ["Si", 0.2567, 0.5331, 0.6473], ["O", 0.1712, 0.4243, 0.6225], ["O", 0.5314, 0.4207, 0.7885], ["Si", 0.4085, 0.8467, 0.8308], ["N", 0.3752, 0.476, 0.6568], ["N", 0.7209, 0.8841, 0.7708], ["O", 0.8109, 0.7832, 0.6683]]}, "structure_after_r2scan": {"lattice_angstrom": [[9.567, 5.524, 0.0], [-9.567, 5.524, 0.0], [0.0, 0.0, 47.879]], "sites_fractional": [["Ga", 0.0009, 0.504, 0.5868], ["Ga", 0.1761, 0.841, 0.5875], ["Ga", 0.0019, 0.003, 0.5816], ["Ga", 0.1676, 0.3454, 0.5865], ["Ga", 0.3358, 0.6676, 0.5851], ["Ga", 0.3345, 0.1753, 0.5835], ["Ga", 0.5074, 0.5047, 0.5898], ["Ga", 0.6686, 0.8305, 0.5857], ["Ga", 0.4996, 0.0003, 0.5856], ["Ga", 0.6634, 0.3328, 0.5866], ["Ga", 0.8376, 0.6686, 0.5841], ["Ga", 0.8328, 0.1713, 0.5869], ["N", 0.1708, 0.6707, 0.573], ["N", 0.3356, 0.0063, 0.5726], ["N", 0.1636, 0.1748, 0.5726], ["N", 0.3371, 0.504, 0.5728], ["N", 0.503, 0.8335, 0.573], ["N", 0.5029, 0.3368, 0.572], ["N", 0.6723, 0.6692, 0.5715], ["N", 0.8341, 0.004, 0.5734], ["N", 0.6654, 0.1667, 0.5732], ["N", 0.8319, 0.4978, 0.5727], ["N", 0.0106, 0.8411, 0.5717], ["N", 0.9981, 0.337, 0.5731], ["Ga", 0.1672, 0.6669, 0.5321], ["Ga", 0.3332, 0.0002, 0.5319], ["Ga", 0.1665, 0.1687, 0.5312], ["Ga", 0.3345, 0.5005, 0.532], ["Ga", 0.5002, 0.8328, 0.5318], ["Ga", 0.5015, 0.3351, 0.5317], ["Ga", 0.6664, 0.6658, 0.5316], ["Ga", 0.8324, 0.0005, 0.5317], ["Ga", 0.6661, 0.167, 0.5322], ["Ga", 0.8327, 0.4989, 0.5319], ["Ga", 0.0019, 0.8338, 0.5311], ["Ga", 0.9998, 0.3342, 0.5322], ["N", 0.0, 0.5, 0.5184], ["N", 0.1667, 0.8333, 0.5184], ["N", 0.0, 0.0, 0.5184], ["N", 0.1667, 0.3333, 0.5184], ["N", 0.3333, 0.6667, 0.5184], ["N", 0.3333, 0.1667, 0.5184], ["N", 0.5, 0.5, 0.5184], ["N", 0.6667, 0.8333, 0.5184], ["N", 0.5, 0.0, 0.5184], ["N", 0.6667, 0.3333, 0.5184], ["N", 0.8333, 0.6667, 0.5184], ["N", 0.8333, 0.1667, 0.5184], ["Ga", 0.0, 0.5, 0.4775], ["Ga", 0.1667, 0.8333, 0.4775], ["Ga", 0.0, 0.0, 0.4775], ["Ga", 0.1667, 0.3333, 0.4775], ["Ga", 0.3333, 0.6667, 0.4775], ["Ga", 0.3333, 0.1667, 0.4775], ["Ga", 0.5, 0.5, 0.4775], ["Ga", 0.6667, 0.8333, 0.4775], ["Ga", 0.5, 0.0, 0.4775], ["Ga", 0.6667, 0.3333, 0.4775], ["Ga", 0.8333, 0.6667, 0.4775], ["Ga", 0.8333, 0.1667, 0.4775], ["N", 0.1667, 0.6667, 0.4642], ["N", 0.3333, 1.0, 0.4642], ["N", 0.1667, 0.1667, 0.4642], ["N", 0.3333, 0.5, 0.4642], ["N", 0.5, 0.8333, 0.4642], ["N", 0.5, 0.3333, 0.4642], ["N", 0.6667, 0.6667, 0.4642], ["N", 0.8333, 1.0, 0.4642], ["N", 0.6667, 0.1667, 0.4642], ["N", 0.8333, 0.5, 0.4642], ["N", 0.0, 0.8333, 0.4642], ["N", 1.0, 0.3333, 0.4642], ["Ga", 0.1667, 0.6667, 0.4233], ["Ga", 0.3333, 1.0, 0.4233], ["Ga", 0.1667, 0.1667, 0.4233], ["Ga", 0.3333, 0.5, 0.4233], ["Ga", 0.5, 0.8333, 0.4233], ["Ga", 0.5, 0.3333, 0.4233], ["Ga", 0.6667, 0.6667, 0.4233], ["Ga", 0.8333, 1.0, 0.4233], ["Ga", 0.6667, 0.1667, 0.4233], ["Ga", 0.8333, 0.5, 0.4233], ["Ga", 0.0, 0.8333, 0.4233], ["Ga", 1.0, 0.3333, 0.4233], ["N", 0.0, 0.5, 0.4099], ["N", 0.1667, 0.8333, 0.4099], ["N", 0.0, 0.0, 0.4099], ["N", 0.1667, 0.3333, 0.4099], ["N", 0.3333, 0.6667, 0.4099], ["N", 0.3333, 0.1667, 0.4099], ["N", 0.5, 0.5, 0.4099], ["N", 0.6667, 0.8333, 0.4099], ["N", 0.5, 0.0, 0.4099], ["N", 0.6667, 0.3333, 0.4099], ["N", 0.8333, 0.6667, 0.4099], ["N", 0.8333, 0.1667, 0.4099], ["Ga", 0.0, 0.5, 0.369], ["Ga", 0.1667, 0.8333, 0.369], ["Ga", 0.0, 0.0, 0.369], ["Ga", 0.1667, 0.3333, 0.369], ["Ga", 0.3333, 0.6667, 0.369], ["Ga", 0.3333, 0.1667, 0.369], ["Ga", 0.5, 0.5, 0.369], ["Ga", 0.6667, 0.8333, 0.369], ["Ga", 0.5, 0.0, 0.369], ["Ga", 0.6667, 0.3333, 0.369], ["Ga", 0.8333, 0.6667, 0.369], ["Ga", 0.8333, 0.1667, 0.369], ["N", 0.1667, 0.6667, 0.3557], ["N", 0.3333, 1.0, 0.3557], ["N", 0.1667, 0.1667, 0.3557], ["N", 0.3333, 0.5, 0.3557], ["N", 0.5, 0.8333, 0.3557], ["N", 0.5, 0.3333, 0.3557], ["N", 0.6667, 0.6667, 0.3557], ["N", 0.8333, 1.0, 0.3557], ["N", 0.6667, 0.1667, 0.3557], ["N", 0.8333, 0.5, 0.3557], ["N", 0.0, 0.8333, 0.3557], ["N", 1.0, 0.3333, 0.3557], ["H", 0.3333, 1.0, 0.3344], ["H", 0.1667, 0.1667, 0.3344], ["H", 0.3333, 0.5, 0.3344], ["H", 0.5, 0.8333, 0.3344], ["H", 0.6667, 0.6667, 0.3344], ["H", 0.6667, 0.1667, 0.3344], ["H", 0.8333, 0.5, 0.3344], ["H", 0.0, 0.8333, 0.3344], ["H", 1.0, 0.3333, 0.3344], ["Ga", 0.0055, 0.5015, 0.9996], ["Ga", 0.1634, 0.8315, 0.002], ["Ga", 1.0, 0.0028, 0.0003], ["Ga", 0.1666, 0.3293, 0.9986], ["Ga", 0.3418, 0.6649, 0.0004], ["Ga", 0.3269, 0.1608, 0.0012], ["Ga", 0.4942, 0.4917, 0.0008], ["Ga", 0.6695, 0.8302, 0.9983], ["Ga", 0.4942, 0.994, 0.9989], ["Ga", 0.66, 0.3307, 0.9994], ["Ga", 0.8347, 0.6677, 0.0039], ["Ga", 0.8288, 0.1621, 0.0026], ["N", 0.1739, 0.6663, 0.0137], ["N", 0.3319, 0.9966, 0.0138], ["N", 0.1638, 0.1658, 0.0151], ["N", 0.3309, 0.4958, 0.0132], ["N", 0.5055, 0.833, 0.0133], ["N", 0.4954, 0.3284, 0.0141], ["N", 0.6629, 0.6609, 0.013], ["N", 0.8297, 0.9975, 0.0137], ["N", 0.6628, 0.1646, 0.0119], ["N", 0.8331, 0.4974, 0.012], ["N", 0.9968, 0.8356, 0.0147], ["N", 0.9979, 0.3299, 0.0119], ["Ga", 0.1685, 0.6669, 0.0543], ["Ga", 0.3336, 1.0, 0.0544], ["Ga", 0.1664, 0.1669, 0.0547], ["Ga", 0.3324, 0.4992, 0.0542], ["Ga", 0.501, 0.8335, 0.0539], ["Ga", 0.4989, 0.3325, 0.0546], ["Ga", 0.6652, 0.6663, 0.0545], ["Ga", 0.8328, 0.999, 0.0546], ["Ga", 0.6653, 0.166, 0.054], ["Ga", 0.8333, 0.4989, 0.0542], ["Ga", 0.0003, 0.8349, 0.0552], ["Ga", 0.0008, 0.3331, 0.0539], ["N", 0.0, 0.5, 0.0676], ["N", 0.1667, 0.8333, 0.0676], ["N", 0.0, 0.0, 0.0676], ["N", 0.1667, 0.3333, 0.0676], ["N", 0.3333, 0.6667, 0.0676], ["N", 0.3333, 0.1667, 0.0676], ["N", 0.5, 0.5, 0.0676], ["N", 0.6667, 0.8333, 0.0676], ["N", 0.5, 0.0, 0.0676], ["N", 0.6667, 0.3333, 0.0676], ["N", 0.8333, 0.6667, 0.0676], ["N", 0.8333, 0.1667, 0.0676], ["Ga", 0.0, 0.5, 0.1085], ["Ga", 0.1667, 0.8333, 0.1085], ["Ga", 0.0, 0.0, 0.1085], ["Ga", 0.1667, 0.3333, 0.1085], ["Ga", 0.3333, 0.6667, 0.1085], ["Ga", 0.3333, 0.1667, 0.1085], ["Ga", 0.5, 0.5, 0.1085], ["Ga", 0.6667, 0.8333, 0.1085], ["Ga", 0.5, 0.0, 0.1085], ["Ga", 0.6667, 0.3333, 0.1085], ["Ga", 0.8333, 0.6667, 0.1085], ["Ga", 0.8333, 0.1667, 0.1085], ["N", 0.1667, 0.6667, 0.1219], ["N", 0.3333, 1.0, 0.1219], ["N", 0.1667, 0.1667, 0.1219], ["N", 0.3333, 0.5, 0.1219], ["N", 0.5, 0.8333, 0.1219], ["N", 0.5, 0.3333, 0.1219], ["N", 0.6667, 0.6667, 0.1219], ["N", 0.8333, 1.0, 0.1219], ["N", 0.6667, 0.1667, 0.1219], ["N", 0.8333, 0.5, 0.1219], ["N", 0.0, 0.8333, 0.1219], ["N", 1.0, 0.3333, 0.1219], ["Ga", 0.1667, 0.6667, 0.1627], ["Ga", 0.3333, 1.0, 0.1627], ["Ga", 0.1667, 0.1667, 0.1627], ["Ga", 0.3333, 0.5, 0.1627], ["Ga", 0.5, 0.8333, 0.1627], ["Ga", 0.5, 0.3333, 0.1627], ["Ga", 0.6667, 0.6667, 0.1627], ["Ga", 0.8333, 1.0, 0.1627], ["Ga", 0.6667, 0.1667, 0.1627], ["Ga", 0.8333, 0.5, 0.1627], ["Ga", 0.0, 0.8333, 0.1627], ["Ga", 1.0, 0.3333, 0.1627], ["N", 0.0, 0.5, 0.1761], ["N", 0.1667, 0.8333, 0.1761], ["N", 0.0, 0.0, 0.1761], ["N", 0.1667, 0.3333, 0.1761], ["N", 0.3333, 0.6667, 0.1761], ["N", 0.3333, 0.1667, 0.1761], ["N", 0.5, 0.5, 0.1761], ["N", 0.6667, 0.8333, 0.1761], ["N", 0.5, 0.0, 0.1761], ["N", 0.6667, 0.3333, 0.1761], ["N", 0.8333, 0.6667, 0.1761], ["N", 0.8333, 0.1667, 0.1761], ["Ga", 0.0, 0.5, 0.217], ["Ga", 0.1667, 0.8333, 0.217], ["Ga", 0.0, 0.0, 0.217], ["Ga", 0.1667, 0.3333, 0.217], ["Ga", 0.3333, 0.6667, 0.217], ["Ga", 0.3333, 0.1667, 0.217], ["Ga", 0.5, 0.5, 0.217], ["Ga", 0.6667, 0.8333, 0.217], ["Ga", 0.5, 0.0, 0.217], ["Ga", 0.6667, 0.3333, 0.217], ["Ga", 0.8333, 0.6667, 0.217], ["Ga", 0.8333, 0.1667, 0.217], ["N", 0.1667, 0.6667, 0.2303], ["N", 0.3333, 1.0, 0.2303], ["N", 0.1667, 0.1667, 0.2303], ["N", 0.3333, 0.5, 0.2303], ["N", 0.5, 0.8333, 0.2303], ["N", 0.5, 0.3333, 0.2303], ["N", 0.6667, 0.6667, 0.2303], ["N", 0.8333, 1.0, 0.2303], ["N", 0.6667, 0.1667, 0.2303], ["N", 0.8333, 0.5, 0.2303], ["N", 0.0, 0.8333, 0.2303], ["N", 1.0, 0.3333, 0.2303], ["H", 0.3333, 1.0, 0.2517], ["H", 0.1667, 0.1667, 0.2517], ["H", 0.3333, 0.5, 0.2517], ["H", 0.5, 0.8333, 0.2517], ["H", 0.6667, 0.6667, 0.2517], ["H", 0.6667, 0.1667, 0.2517], ["H", 0.8333, 0.5, 0.2517], ["H", 0.0, 0.8333, 0.2517], ["H", 1.0, 0.3333, 0.2517], ["O", 0.184, 0.1571, 0.9169], ["Si", 0.5696, 0.2389, 0.6545], ["O", 0.5404, 0.436, 0.8445], ["O", 0.6168, 0.528, 0.6937], ["O", 0.8963, 0.1254, 0.672], ["N", 0.693, 0.5559, 0.9297], ["Si", 0.2789, 0.5292, 0.7779], ["Si", 0.6082, 0.0267, 0.9361], ["Si", 0.5807, 0.7546, 0.796], ["N", 0.9988, 0.0411, 0.9617], ["Si", 0.8355, 0.4366, 0.7381], ["Si", 0.0903, 0.6693, 0.9468], ["Si", 0.0258, 0.9848, 0.8373], ["O", 0.6335, 0.3055, 0.6255], ["O", 0.2418, 0.726, 0.9317], ["Si", 0.0162, 0.6902, 0.6353], ["Si", 0.8436, 0.9859, 0.9464], ["Si", 0.3244, 0.2394, 0.899], ["O", 0.7808, 0.3894, 0.9078], ["Si", 0.5198, 0.0007, 0.6917], ["Si", 0.0551, 0.5939, 0.7869], ["Si", 0.4586, 0.4283, 0.6838], ["Si", 0.9365, 0.78, 0.6865], ["O", 0.1534, 0.5293, 0.6724], ["N", 0.9951, 0.6724, 0.6716], ["O", 0.0332, 0.5213, 0.9623], ["Si", 0.5387, 0.9492, 0.8856], ["O", 0.3308, 0.6777, 0.6325], ["N", 0.4088, 0.9282, 0.8613], ["O", 0.3916, 0.8777, 0.6734], ["O", 0.6244, 0.6622, 0.819], ["O", 0.5343, 0.8436, 0.8162], ["N", 0.2075, 0.4313, 0.8075], ["N", 0.0682, 0.1421, 0.8514], ["O", 0.2382, 0.0154, 0.7815], ["O", 0.0577, 0.7425, 0.7894], ["O", 0.3102, 0.2437, 0.754], ["Si", 0.7243, 0.2555, 0.888], ["O", 0.1615, 0.1972, 0.6623], ["Si", 0.5671, 0.4041, 0.9435], ["O", 0.4096, 0.6819, 0.9616], ["O", 0.4883, 0.1015, 0.7125], ["O", 0.3025, 0.6643, 0.8422], ["O", 0.1272, 0.4098, 0.8584], ["Si", 0.1643, 0.1646, 0.9511], ["Si", 0.8232, 0.81, 0.636], ["O", 0.8782, 0.8857, 0.8559], ["Zr", 0.4211, 0.1942, 0.7808], ["Si", 0.6018, 0.1125, 0.7367], ["O", 0.3559, 0.3987, 0.7104], ["O", 0.0464, 0.5425, 0.8197], ["O", 0.5432, 0.1231, 0.7665], ["Si", 0.9998, 0.5176, 0.68], ["O", 0.639, 0.7125, 0.728], ["O", 0.6428, 0.2789, 0.862], ["Zr", 0.5813, 0.6722, 0.9346], ["O", 0.8496, 0.2334, 0.8768], ["O", 0.6916, 0.8122, 0.6232], ["O", 0.4662, 0.9582, 0.6228], ["O", 0.6027, 0.677, 0.8919], ["N", 0.522, 0.8565, 0.9172], ["Si", 0.5081, 0.2741, 0.8487], ["Si", 0.8904, 0.9771, 0.7784], ["O", 0.8612, 0.9934, 0.9126], ["O", 0.1044, 0.7931, 0.9664], ["O", 0.9187, 0.1381, 0.7776], ["N", 0.7707, 0.255, 0.7343], ["N", 0.1561, 0.9408, 0.8352], ["Si", 0.0201, 0.7539, 0.8925], ["O", 0.7639, 0.0854, 0.9518], ["N", 0.5825, 0.9511, 0.7227], ["O", 0.9981, 0.5441, 0.6239], ["Si", 0.706, 0.6118, 0.7209], ["Zr", 0.7083, 0.6828, 0.8607], ["O", 0.2849, 0.1397, 0.9643], ["O", 0.2104, 0.628, 0.7752], ["O", 0.7198, 0.4895, 0.7388], ["Si", 0.006, 0.0688, 0.6648], ["O", 0.825, 0.1835, 0.6246], ["Si", 0.1856, 0.8888, 0.8026], ["N", 0.4767, 0.9628, 0.96], ["Si", 0.314, 0.2773, 0.6474], ["Si", 0.9876, 0.02, 0.7232], ["O", 0.082, 0.1975, 0.7251], ["Si", 0.1993, 0.3128, 0.8525], ["Si", 0.3974, 0.8024, 0.9433], ["O", 0.3059, 0.3458, 0.8789], ["O", 0.2049, 0.419, 0.7507], ["Si", 0.8151, 0.2023, 0.6571], ["N", 0.1849, 0.8224, 0.6282], ["O", 0.8286, 0.9936, 0.7234], ["O", 0.4621, 0.3122, 0.9178], ["O", 0.872, 0.7174, 0.7168], ["N", 0.4518, 0.2814, 0.668], ["N", 0.8566, 0.6465, 0.8784], ["N", 0.45, 0.5994, 0.7839], ["Si", 0.2484, 0.312, 0.7346], ["O", 0.9878, 0.9607, 0.7541], ["O", 0.6613, 0.9455, 0.8674], ["Si", 0.2715, 0.9712, 0.8637], ["O", 0.3128, 0.8595, 0.8088], ["O", 0.1843, 0.3146, 0.9609], ["O", 0.9494, 0.9498, 0.8067], ["O", 0.3069, 0.1937, 0.6203], ["N", 0.0206, 0.9653, 0.6922], ["O", 0.9594, 0.5009, 0.7135], ["Si", 0.6773, 0.874, 0.7358], ["Si", 0.339, 0.8365, 0.6399], ["N", 0.6357, 0.1381, 0.6684], ["N", 0.9834, 0.6517, 0.9204], ["Zr", 0.9553, 0.2845, 0.7514], ["O", 0.8841, 0.3643, 0.6678], ["N", 0.7178, 0.8276, 0.9593], ["N", 0.3044, 0.3961, 0.8228], ["N", 0.9361, 0.4598, 0.7671], ["O", 0.9589, 0.9776, 0.6357], ["N", 0.8844, 0.7119, 0.6219], ["N", 0.6085, 0.1056, 0.9051], ["O", 0.3665, 0.1563, 0.8729], ["O", 0.4426, 0.1741, 0.8228], ["O", 0.4933, 0.4819, 0.9613], ["Zr", 0.8692, 0.0659, 0.8751], ["Si", 0.4822, 0.488, 0.8111], ["O", 0.6164, 0.3159, 0.9621], ["Si", 0.1667, 0.5178, 0.8328], ["N", 0.1641, 0.8984, 0.8901], ["Si", 0.8147, 0.5492, 0.9102], ["Si", 0.2508, 0.5134, 0.6474], ["O", 0.1646, 0.4022, 0.6232], ["O", 0.5271, 0.4023, 0.7907], ["Si", 0.3954, 0.8262, 0.8321], ["N", 0.3677, 0.4538, 0.657], ["N", 0.7092, 0.8692, 0.7727], ["O", 0.8045, 0.769, 0.6688]]}, "definitions": "The barrier for holes is the channel's valence edge less the insulator's, and that for electrons is the insulator's conduction edge less the channel's. By our own rule, the glass's valence edge passes over one filled level for every 20 anions, which in oxides usually puts it 0.2 to 0.7 eV under the highest, and with nitrogen can put it further. Its conduction edge passes over up to as many empty levels that are spread over fewer than ten atoms.", "notes_on_the_results": {"why_null": "Most of this design's stacks have no gap, so charge can cross their interfaces and pin the line-up. The mean barriers are left null, as are those of each stack with no gap."}, "run_times": ["r²SCAN and HSE06 on the channel's crystal (4 atoms): 11 s on 16 vCPUs (Intel Xeon).", "melt, quench and vibrations of the glass with PET-MAD, 6 runs (115 atoms): 2,120 to 2,953 s each on 4 vCPUs (AMD EPYC).", "r²SCAN relaxation of the glass in the DFT code, 5 runs (115 atoms): 186 to 619 s each on 16 vCPUs (Intel Xeon).", "levels of the glass in the DFT code, once with HSE06 and twice with dielectric-dependent PBE0, 5 runs (115 atoms): 243 to 343 s each on 16 vCPUs (Intel Xeon).", "r²SCAN relaxation of the glass in the DFT code, with no result: 742 s on 16 vCPUs (Intel Xeon).", "melt and quench of the insulator on the channel with PET-MAD, 10 runs (302 atoms): 1,487 to 3,063 s each on 16 vCPUs (AMD EPYC).", "r²SCAN relaxation of the stack in the DFT code, 10 runs (392 atoms): 412 to 1,457 s each on 16 vCPUs (Intel Xeon)."]}